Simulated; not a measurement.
{"formula": "Ba2CuUO6", "space_group": "I4/m", "property": "magnetic ground state among collinear orders", "method": {"name": "r²SCAN", "program": "dft", "known_error": "On insulators without a U in our tests, it told rightly whether a magnet has a net moment or is an antiferromagnet in 124 of 135, missed measured ordered moments by 0.4 μB on average, and gave an order to 9 of 22 that really have none."}, "notes": ["The moments are spins alone, and a site's is that within a sphere whose radius is about 0.4 of its atom's shortest bond.", "A label such as O2 counts that element's sites, in the structure's order.", "The values with spin–orbit coupling rest on a further run, with no atom moved and the spins started along c. All the others leave it out.", "With spin–orbit coupling a gap in r²SCAN is usually too narrow, so it needn't be nearer the real one than the gap without."], "caution": "Some of these results are doubtful; see the notes after them.", "structure": {"cell": {"a": 5.753, "c": 8.983}, "sites": [["Ba", "4d", 0, 0.5, 0.25], ["Cu", "2a", 0, 0, 0], ["U", "2b", 0, 0, 0.5], ["O", "4e", 0, 0, 0.2745], ["O", "8h", 0.221, 0.2632, 0]], "relaxed_in": "r²SCAN", "starting_structure": "a calculated one from the Materials Project"}, "values": {"magnetic_order": "antiferromagnetic", "kind_of_order_is_decided_in_this_method": true, "net_moment_μB_per_formula_unit": 0.0, "site_moments_μB": {"Cu": [0.64, -0.64], "O2": [0.06, -0.06]}, "with_spin_orbit": {"sizes_of_spin_moments_μB": {"Cu": 0.64}}, "without_it_on_the_same_k_points": {"sizes_of_spin_moments_μB": {"Cu": 0.64}}, "list_of_orders": [{"order": "the ground state's order (spins opposed in all of the Cu–Cu pairs at 5.75 Å and half at 6.06 Å)", "energy_meV_per_magnetic_atom": -1.6}, {"order": "parallel spins", "energy_meV_per_magnetic_atom": 0}, {"order": "spins opposed in half of the Cu–Cu pairs at 5.75 Å and half at 6.06 Å", "energy_meV_per_magnetic_atom": 0.3}, {"order": "spins opposed in none of the Cu–Cu pairs at 5.75 Å and all at 6.06 Å", "energy_meV_per_magnetic_atom": 0.4}]}, "ground_state": {"method": "r²SCAN", "program": "dft", "energy_above_hull_meV_per_atom": 21}, "notes_on_the_results": {"notes": ["By their coarse meshes of k-points, the list's energies can be several meV off.", "Spins are opposed in all of the Cu–Cu pairs at 5.75 Å and in half at 6.06 Å. The spins form alternating (110) layers, 4.1 Å apart.", "This is the lowest state found from five collinear starts. The list's distances and energies, per Cu, are from rougher runs with fewer k-points, on the structure relaxed from parallel spins. With the full k-points, and relaxed only where that promised a gain, this state lies 1.5 meV per Cu below parallel spins. Relaxing this order promised next to no gain, so its structure is the one to which the parallel start relaxed. The list leaves out the state without moments, which lies at +369.", "Without a U, the gap in r²SCAN of a compound with moments on an open d shell can be several times too narrow."]}}